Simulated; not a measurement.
{"property": "capture of carriers at a defect's level", "host": "Hf₀.₅Zr₀.₅O₂ in hafnia's polar orthorhombic form, with Hf and Zr in alternate (001) planes", "formula": "HfZrO4", "space_group": "Pc", "defect": "Mg on a site of Hf next to Y on a site of Hf", "symbol": "Mg_Hf–Y_Hf", "level": "(-2/-3)", "series": ["Capture at the levels of Mg_Hf–Y_Hf in Hf₀.₅Zr₀.₅O₂ in hafnia's polar orthorhombic form, with Hf and Zr in alternate (001) planes", "Capture at the (-2/-3) level of Mg_Hf in Hf₀.₅Zr₀.₅O₂ in hafnia's polar orthorhombic form, with Hf and Zr in alternate (001) planes, alone and with a neighbouring defect", "Capture at the (-2/-3) level of Y_Hf in Hf₀.₅Zr₀.₅O₂ in hafnia's polar orthorhombic form, with Hf and Zr in alternate (001) planes, alone and with a neighbouring defect"], "method": "Every value is calculated by DFT, and not measured, in our plane-wave PAW DFT code. Each is under its method's name: the screened hybrid HSE06; DD-r²SCAN, which is r²SCAN with a share of 1/ε∞ = 0.205 of unscreened exact exchange; the middle-range hybrid HISS; or plain r²SCAN, whose gap is too narrow. The cell has 144 sites, on r²SCAN's lattice, with one mean-value k-point and smooth cutoffs centred on 510 eV (HSE06 and HISS) and 540 eV (DD-r²SCAN and r²SCAN). Each charge's start came from a search of many sites, shapes and spins in r²SCAN and HSE06, on an earlier build. HSE06 relaxed those starts. To find two states that a downhill path joins, one charge's structure is then given the other charge and relaxed. Each method relaxed both states at those spins, and followed each along the line through the minima, with closed shells kept unpolarised. Lower electronic states were searched for at both minima's structures, and not at the other points. The points take a looser SCF tolerance than the default, which moved a test's energy by under 0.2 meV. Where the carrier leaves its orbital on the defect, the difference of the two curves is extended as a straight line. Levels have Kumagai and Oba's correction (Phys. Rev. B 89, 195205), and count from that method's own band edges. The ions beyond the cell are added, as a second vibration that a point charge displaces, to the relaxation energies, Huang–Rhys factors, light, barriers and cross-sections. Cross-sections follow Alkauskas, Yan and Van de Walle (Phys. Rev. B 90, 075202), on each method's anharmonic curves. All take HSE06's electron–phonon coupling with the bands within 26 meV of the edge, uncorrected for the cell's charge, and a point charge's Sommerfeld factor at HSE06's harmonic mean mass. That analysis is by our own code. There is no spin–orbit coupling, dispersion term, vibrational entropy or narrowing of the gap by vibrations.", "lab_check": {"result": "This kind missed most of the marks that were set before it was compared with measurements. Only its levels passed. The figures are HSE06's, mostly for Si, Ge and GaN, and no gate oxide or silicon nitride was checked.", "levels": "Passed in HSE06 and DD-r²SCAN, and missed in the other two. 55 of 57 were found, and missed by 0.13 eV on average (10% of the gap), and by up to 0.67. DD-r²SCAN's missed by 0.13, HISS's by 0.18 and r²SCAN's by 0.28. Differences within a host missed by 0.14 eV, which is 90% of their mean size, though those over 0.2 eV had the right sign in 93% of pairs. The only three in oxides (Ga₂O₃ and ZnO) were all about 0.4 eV too shallow (34 to 71% of their depth). HSE06's gaps of GaN and AlN are 8% too narrow, and the other hybrids' 5 to 16% too wide. Oxides' gaps may be further off.", "relaxation_energies": "Missed. 20 were too large by 0.17 eV on average (53% of the measured mean), as an offset and not a factor, and the other hybrids' were larger still. In GaN about 0.07 eV of that comes from how the measured ones are defined. Changes within a host were good to 28%, and those over 0.1 eV had the right sign in 96% of pairs. Ten phonon energies were 37% too low, largely as they leave out the ions beyond the cell.", "light": "Missed. All 16 energies were too low, by 0.45 eV on average (17%; DD-r²SCAN's missed by 12% and HISS's by 11%) and by up to 1.3 in ZnO, though changes over 0.2 eV within a host all had the right sign. Ten widths in GaN were within 11% on average, but their order was unreliable.", "cross_sections": "Missed badly. 30 of 44 got a value. The 16 that release under three times their relaxation energy were off by a median factor of 10, and by up to 10⁵. The other 14 were off by a median factor of about 6,000, and by up to 10¹⁰ or more, nearly all too low, as were all 7 at attractive centres.", "barriers": "Missed. The cross-sections' own had a value for only 11, which missed by 0.02 eV on average, or as much as their size. Of the 16 classical barriers on the curves, 8 were under 0.1 eV, and the rest were 0.12 to 2.3 eV. So a high barrier or a small cross-section here doesn't show that the real capture is slow."}, "known_error": "A random sample, of 69 levels of 25 defects, was repeated in HSE06 in a cell about twice as large, at one k-point. In gaps over 2 eV the levels moved by 0.3% of the gap on average, the relaxation energies by 1.5% of their mean and the barriers by 5% of theirs. In narrower gaps those were 1.3%, 7% and 27%, the last mostly in a few cases. Cross-sections typically moved under twofold, but at worst by over 10⁵ (in Ge). By the later, fuller set of those repeats, about one in nine distances between the minima, and one in seven Huang–Rhys factors, moved by 10% or more. Searching 26 crossings in all coordinates changed their barriers by about 20% of their mean, and lowered 5 by over 0.1 eV. In a small cell, VASP's HSE06 repeated 172 sums of the two relaxation energies to 0.3% of their mean in the wider gaps, and to 0.5% in the narrower. In one more it ended in another electronic state, and was 55% higher. A barrier that rests on an extended curve is rough. Searching 61 defects again, with three times the random moves, found a lower state at 7 of their 183 stable charges (4%).", "definitions": "Q is the mass-weighted distance along the straight line from the higher charge's minimum (x = 0) to the lower's (x = 1). A charge's relaxation energy is its energy at the other's structure above its own minimum. Its phonon energy is from the cell's curvature along Q about that minimum, and its Huang–Rhys factor counts the phonons in its relaxation. A barrier on the curves is the least classical energy at which the two states meet, with the carrier at its band's edge. Tunnelling or a crossing off the line can make a real activation energy far lower, and a repulsive centre's field adds to it. Marcus's is (released − λ)²/4λ, for the mean relaxation energy λ, where the two are within twofold. A capture is inverted if it releases more than the final charge's relaxation energy. Light's energies are vertical ones, between the level and that band's edge. They're given where they lie in the gap and both charges keep the carrier on the defect, and don't show that it glows. A width is at half height, for a Gaussian. It takes one vibration along the line for all those in the cell, and so is narrower than they would give wherever soft and stiff ones both take part. A cross-section is for direct capture by many phonons alone, into one final structure, and is the coefficient over √(3kT/m), with the density-of-states mass. It leaves out capture through excited or hydrogen-like states, other vibrations, Auger capture and light, so a real one can be far larger. The carrier is taken to be in its band, though many oxides trap holes by themselves. A host's atom between the sites, with an empty site beside it, has sometimes just swung aside by about 1 Å, with its bonds whole. A small v is a vacancy.", "notes_with_values_in_HSE06_unless_they_name_another_method": ["In this host HSE06 traps a hole with no defect, about 0.35 eV from its band's edge. So a defect binds one only by as much as its level is deeper than that.", "Some of these results are doubtful; see the notes after them."], "band_gap_eV": {"HSE06": 5.62, "DD-r²SCAN": 6.33, "HISS": 6.49, "r²SCAN": 4.47}, "level_above_valence_band_eV": {"HSE06": 1.39, "DD-r²SCAN": 1.84, "HISS": 2.01, "r²SCAN": 0.71}, "distance_between_the_minima_u½Å": {"HSE06": 2.66, "DD-r²SCAN": 2.71, "HISS": 2.76, "r²SCAN": 2.28}, "longest_move_of_an_atom_Å": {"HSE06": 0.2, "DD-r²SCAN": 0.2, "HISS": 0.21, "r²SCAN": 0.17}, "part_of_each_relaxation_energy_from_ions_beyond_the_cell_eV": 0.29, "states": [{"charge": -2, "net_spin_μB": 1, "structure_in_HSE06": "One Mg lies on a 7-fold site of Hf, with 7 O at 2.06 to 2.55 Å. One Y lies on a 7-fold site of Hf, with 7 O at 2.15 to 2.39 Å. Those two atoms are 3.94 Å apart.", "relaxation_is_a_rough_one_from_an_extended_curve_in": "r²SCAN", "relaxation_energy_eV": {"HSE06": 1.2, "DD-r²SCAN": 1.34, "HISS": 1.54, "r²SCAN": 0.96}, "phonon_energy_meV": {"HSE06": 35, "DD-r²SCAN": 36, "HISS": 37, "r²SCAN": 34}, "Huang_Rhys_factor": {"HSE06": 29.0, "DD-r²SCAN": 33.0, "HISS": 38.0, "r²SCAN": 24.0}}, {"charge": -3, "net_spin_μB": 0, "structure_in_HSE06": "One Mg lies on a 7-fold site of Hf, with 7 O at 2.03 to 2.60 Å. One Y lies on a 7-fold site of Hf, with 7 O at 2.16 to 2.39 Å. Those two atoms are 3.73 Å apart.", "relaxation_energy_eV": {"HSE06": 1.43, "DD-r²SCAN": 1.48, "HISS": 1.56, "r²SCAN": 1.25}, "phonon_energy_meV": {"HSE06": 40, "DD-r²SCAN": 40, "HISS": 41, "r²SCAN": 40}, "Huang_Rhys_factor": {"HSE06": 32.0, "DD-r²SCAN": 33.0, "HISS": 35.0, "r²SCAN": 27.0}}], "electron_capture": {"reaction": "Mg_Hf–Y_Hf(-2) + e⁻ → Mg_Hf–Y_Hf(-3)", "centre": "repulsive", "energy_released_eV": {"HSE06": 4.23, "DD-r²SCAN": 4.5, "HISS": 4.49, "r²SCAN": 3.76}, "Marcus's_barrier_eV": {"HSE06": 1.62, "DD-r²SCAN": 1.69, "HISS": 1.39, "r²SCAN": 1.59}, "emitted_light_eV": {"HSE06": 2.8, "DD-r²SCAN": 3.02, "HISS": 2.93, "r²SCAN": 2.51}, "its_width_at_0_K_eV": {"HSE06": 0.59, "DD-r²SCAN": 0.59, "HISS": 0.6, "r²SCAN": 0.61}, "absorbed_light_that_frees_the_carrier_eV": {"HSE06": 5.42, "DD-r²SCAN": 5.83, "HISS": 6.03}, "direct_multiphonon_cross_section_at_300_K_cm²": {"HSE06": "under 1e-24", "DD-r²SCAN": "under 1e-24", "HISS": "under 1e-24", "r²SCAN": "under 1e-24"}, "in_HSE06": {"coupling_eV_per_u½Å": 0.022, "coupling_taken_at": "Mg_Hf–Y_Hf(-2)", "Sommerfeld_factor_at_300_K": 0.0004}}, "hole_capture": {"reaction": "Mg_Hf–Y_Hf(-3) + h⁺ → Mg_Hf–Y_Hf(-2)", "centre": "attractive", "energy_released_eV": {"HSE06": 1.39, "DD-r²SCAN": 1.84, "HISS": 2.01, "r²SCAN": 0.71}, "barrier_rests_on_an_extended_curve_in": "HSE06, DD-r²SCAN, HISS and r²SCAN", "barrier_on_the_curves_eV": {"HSE06": 0.0, "DD-r²SCAN": 0.04, "HISS": 0.04, "r²SCAN": 0.02}, "Marcus's_barrier_eV": {"HSE06": 0.0, "DD-r²SCAN": 0.03, "HISS": 0.03, "r²SCAN": 0.04}, "emitted_light_eV": {"HSE06": 0.2, "DD-r²SCAN": 0.5, "HISS": 0.46}, "absorbed_light_that_frees_the_carrier_eV": {"HSE06": 2.82, "DD-r²SCAN": 3.31, "HISS": 3.56, "r²SCAN": 1.96}, "doubts_on_the_cross_section": "A value over 1.7e-14 cm² passes what s-wave scattering allows at 300 K, so it only shows that the capture is very fast.", "direct_multiphonon_cross_section_at_300_K_cm²": {"HSE06": 1.1e-12, "DD-r²SCAN": 4.4e-13, "HISS": 4.4e-13, "r²SCAN": 5e-13}, "its_range_among_the_hybrids_in_decades": 0.4, "in_HSE06": {"coupling_eV_per_u½Å": 0.046, "coupling_taken_at": "Mg_Hf–Y_Hf(-2)", "Sommerfeld_factor_at_300_K": 27.0, "coefficient_at_300_K_cm³_per_s": 8.5e-06, "cross_section_cm²": {"150 K": 2.4e-12, "450 K": 7.1e-13}, "its_activation_energy_near_300_K_eV": -0.03}}, "agreement_between_methods": {"the_level_lies": {"in the gap's lower half": "HSE06, DD-r²SCAN, HISS and r²SCAN"}, "the_lower_barrier_on_the_curves_is": {"the hole's": "HSE06, DD-r²SCAN, HISS and r²SCAN"}, "the_electron's_capture_is": {"inverted": "HSE06, DD-r²SCAN, HISS and r²SCAN"}, "the_hole's_capture_is": {"inverted": "HSE06, DD-r²SCAN and HISS", "not inverted": "r²SCAN"}, "range_of_λ_among_the_hybrids_as_percent_of_its_mean": 17}, "atoms_in_HSE06": {"orbital_that_takes_the_carrier": "By Löwdin's projections at x = 0.5 and one k-point, which can make like atoms differ, it has 69% on O1 (mostly p) and 8% on O6 (mostly p), and 2% on the half of the atoms that is furthest from the defect.", "bonds_and_near_distances_that_change_most_Å_from_-2_to_-3": ["Zr1–O1 2.225 → 1.972", "O15–Zr1 2.214 → 2.418", "O1–Y1 2.387 → 2.226", "Zr1–O13 2.106 → 2.224", "O3–Mg1 2.111 → 2.227", "O7–Mg1 2.186 → 2.273"], "columns": "atom | place at x = 0, in Å from the defect's middle | move to x = 1, in Å | moments at x = 0 and 1, in μB | Bader charges likewise", "nearest_atoms": ["Y1 | -1.41 1.38 -0.04 | 0.05 -0.04 -0.03 | 0.01 0.00 | 2.26 2.26", "O1 | 0.50 0.22 -0.90 | -0.08 0.09 -0.03 | 0.80 0.00 | -0.89 -1.42", "O2 | -0.12 -2.31 1.16 | -0.01 0.02 -0.01 | 0.00 0.00 | -1.41 -1.41", "O3 | 2.56 -2.70 1.22 | -0.01 0.02 -0.02 | 0.00 0.00 | -1.41 -1.40", "O4 | 1.84 -0.28 1.83 | 0.00 0.01 0.00 | 0.01 0.00 | -1.39 -1.39", "O5 | -2.24 -0.41 -0.89 | -0.08 0.01 -0.02 | 0.03 0.00 | -1.38 -1.39", "O6 | 3.03 -0.26 -0.84 | 0.05 0.00 -0.02 | 0.06 0.00 | -1.37 -1.40", "O7 | 2.39 -2.73 -1.37 | -0.01 0.01 -0.01 | 0.00 0.00 | -1.42 -1.42", "O8 | -2.81 2.47 1.24 | 0.01 -0.01 -0.01 | 0.00 0.00 | -1.39 -1.39", "O9 | -0.79 0.39 1.90 | -0.01 0.01 0.01 | 0.00 0.00 | -1.36 -1.37", "O10 | -0.23 2.78 -1.40 | -0.01 0.06 0.02 | 0.00 0.00 | -1.41 -1.40", "O11 | -0.06 2.79 1.22 | 0.00 0.01 0.01 | 0.00 0.00 | -1.40 -1.40", "O12 | -3.00 2.46 -1.38 | 0.01 0.00 -0.01 | 0.00 0.00 | -1.39 -1.39", "Zr1 | 0.99 1.42 -2.70 | -0.04 -0.11 0.16 | 0.00 0.00 | 2.73 2.71", "O13 | -0.08 2.75 -3.94 | -0.01 -0.02 0.03 | 0.00 0.00 | -1.39 -1.40", "O14 | 5.68 0.39 -0.81 | 0.02 0.01 0.00 | 0.00 0.00 | -1.38 -1.38", "O15 | 2.56 2.40 -3.92 | 0.03 0.02 -0.01 | 0.00 0.00 | -1.39 -1.39"]}, "curves_in_HSE06": {"columns": "x | Q in u½Å | the cell's energy in eV above its own minimum, of Mg_Hf–Y_Hf(-2) | of Mg_Hf–Y_Hf(-3). Brackets mark a point that the curve leaves out, as one charge's electrons are changing their state there or before it, and a dash one that wasn't obtained.", "points": ["-1.56 | -4.15 | 2.612 | 6.621", "-1.15 | -3.07 | 1.406 | 4.762", "-0.76 | -2.02 | 0.603 | 3.259", "-0.37 | -0.98 | 0.142 | 2.046", "0.00 | 0.00 | 0.000 | 1.139", "0.25 | 0.66 | 0.064 | 0.663", "0.50 | 1.33 | 0.254 | 0.306", "0.75 | 1.99 | 0.555 | 0.080", "1.00 | 2.66 | (0.909) | 0.000", "1.33 | 3.54 | (1.256) | 0.161", "1.64 | 4.35 | – | 0.625", "1.93 | 5.13 | – | 1.428", "2.22 | 5.90 | – | 2.632"]}, "host_crystal": {"primitive_cell_Å": ["0.0000 5.0511 0.0000", "-0.0077 0.0000 5.0781", "5.2654 0.0000 -0.0080"], "supercell_matrix": [[-2, 1, -1], [1, -2, -1], [-1, -2, 1]], "nearest_image_Å": 12.5, "means_over_directions_in_r²SCAN": {"optical_permittivity": 4.88, "static_permittivity": 23.6, "mean_longitudinal_optical_phonon_meV": 83}, "masses_of_one_band_and_valley_in_HSE06": {"electron": {"density_of_states": 1.8, "harmonic_mean": 1.8}, "hole": {"density_of_states": 2.5, "harmonic_mean": 1.7}}}, "notes_on_the_results": {"notes_with_values_in_HSE06_unless_they_name_another_method": ["Mg_Hf–Y_Hf(-2) is never the lowest charge (a negative U), by at least 0.26 eV: -1 and -3 are equal at 1.64 eV from the valence band's edge.", "The search for starts, in HSE06 or r²SCAN, met a state a little under its own lowest Mg_Hf–Y_Hf(-3), at this charge or another, in which the host had rearranged further or another defect had formed. That state wasn't taken as a start.", "In the search for starts this pair at -3 lay above its separated parts at every Fermi level, so there it isn't bound, and would last only while they can't move.", "In HSE06 and DD-r²SCAN the carrier changes its orbital on the defect between the minima. The curves keep to one orbital, so barriers beyond that change are less sure."]}, "run_times": ["HSE06 relaxation and search for lower electronic states in our DFT code, 3 runs (144 atoms): 30 to 39 s each on one H100.", "HSE06 in our DFT code: both charges' relaxations, the points of both curves, and the searches for lower electronic states (144 atoms): 212 s on one H100.", "HSE06 relaxation of the perfect supercell, and band edges in the primitive cell, in our DFT code (144 atoms): 24 s on one H200.", "HSE06 electron–phonon couplings with the band edges in our DFT code (144 atoms): 146 s on one H100.", "DD-r²SCAN in our DFT code: both charges' relaxations, the points of both curves, and the searches for lower electronic states (144 atoms): 315 s on one H100.", "DD-r²SCAN relaxation of the perfect supercell, and band edges in the primitive cell, in our DFT code (144 atoms): 24 s on one H200.", "HISS in our DFT code: both charges' relaxations, the points of both curves, and the searches for lower electronic states (144 atoms): 412 s on one H100.", "HISS relaxation of the perfect supercell, and band edges in the primitive cell, in our DFT code (144 atoms): 34 s on one H200.", "r²SCAN in our DFT code: both charges' relaxations, the points of both curves, and the searches for lower electronic states (144 atoms): 867 s on 32 vCPUs (Intel Xeon 6975P-C).", "r²SCAN relaxation of the perfect supercell, and band edges in the primitive cell, in our DFT code (144 atoms): 17 s on 32 vCPUs (AMD EPYC)."]}